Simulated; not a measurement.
{"formula": "Rb2CoFeS4", "space_group": "Fddd", "property": "relaxed structure and formation energy", "method": {"name": "r²SCAN+rVV10", "program": "dft"}, "notes": ["A learned potential took the relaxation's first steps, and DFT finished it. No distortion of lower symmetry was looked for, except any that an order of spins or orbitals brings, so the crystal may be unstable against one.", "The hull is built from a list of measured and predicted phases of these elements, in the same method. Most of those were relaxed by a learned potential and then loosely by DFT, which in a few left the potential's cell as it was.", "In our tests the cohesive energies of 22 transition metals missed by 0.4 eV per atom on average, and a compound carries its elements' errors in proportion.", "The states at the Fermi level are averaged over about 0.1 eV.", "Our list of phases has no other structure of this formula, so none was compared.", "Without a U, r²SCAN+rVV10 can turn an insulating sulfide or selenide with moments into a metal, as r²SCAN did GaV₄S₈ in our tests, though most such metals had no gap in HSE06 either.", "r²SCAN+rVV10 can give a metal moments that are too large, or that the real one lacks, and can choose the wrong order."], "caution": "Some of these results are doubtful; see the notes after them.", "structure": {"origin_choice": 2, "cell": {"a": 5.402, "b": 13.082, "c": 23.124}, "sites": [["Rb", "16g", 0.125, 0.125, 0.447], ["Co", "8a", 0.125, 0.125, 0.125], ["Fe", "8b", 0.125, 0.125, 0.625], ["S", "32h", 0.1258, 0.2799, 0.9279]], "relaxed_in": "r²SCAN+rVV10", "before_relaxation": {"source": "a calculated one from the Alexandria database", "space_group": "Fddd", "origin_choice": 2, "cell": {"a": 5.295, "b": 13.604, "c": 23.671}, "sites": [["Rb", "16g", 0.125, 0.125, 0.4471], ["Co", "8a", 0.125, 0.125, 0.125], ["Fe", "8b", 0.125, 0.125, 0.625], ["S", "32h", 0.1242, 0.2838, 0.9268]]}}, "values": {"formation_energy_eV_per_atom": -0.935, "energy_above_hull_meV_per_atom": 22, "cohesive_energy_eV_per_atom": 3.92, "band_gap_eV": 0.0, "states_at_fermi_level_per_eV_per_atom": 0.5, "unenhanced_sommerfeld_coefficient_mJ_per_K2_per_mol_of_atoms": 1.18, "density_g_per_cm3": 3.37, "volume_Å3_per_atom": 25.53, "magnetic_order": "ferrimagnetic", "kind_of_order_is_decided_in_this_method": false, "net_moment_μB_per_formula_unit": 1.0, "dimensions_of_bonding": 3, "is_polar": false, "nearest_neighbours_Å": {"Co–S": 2.2, "Fe–S": 2.21, "Rb–S": 3.4}, "neighbours": {"Rb": "8 S at 3.40 to 3.53 Å", "Co": "4 S at 2.20 Å and 2 Fe at 2.70 Å [CoS₄ tetrahedron, angles 105 to 113°]", "Fe": "4 S at 2.21 Å and 2 Co at 2.70 Å [FeS₄ tetrahedron, angles 104 to 113°]", "S": "1 Co at 2.20 Å, 1 Fe at 2.21 Å (Co–S–Fe 75°) and 4 Rb at 3.40 to 3.53 Å"}, "shortest_distances_of_other_pairs_Å": {"Rb–Co": 3.91, "Rb–Fe": 3.91}, "lowest_mixture_of_other_formulas": [{"formula": "Rb4Fe2S5", "space_group": "P-1", "share_of_atoms": 0.573, "formation_energy_eV_per_atom": -1.143, "structure_is_from": "the Materials Project"}, {"formula": "Co3S4", "space_group": "Fd-3m", "share_of_atoms": 0.292, "formation_energy_eV_per_atom": -0.559, "structure_is_from": "the Materials Project"}, {"formula": "RbFeS2", "space_group": "C2/c", "share_of_atoms": 0.083, "formation_energy_eV_per_atom": -1.054, "structure_is_from": "the Materials Project"}, {"formula": "Rb2S3", "space_group": "Cmc2_1", "share_of_atoms": 0.052, "formation_energy_eV_per_atom": -0.976, "structure_is_from": "the Materials Project"}], "energy_above_that_mixture_meV_per_atom": 22}, "notes_on_the_results": {"notes": ["Through its 4 S, Co shares edges with 2 Fe. Through its 4 S, Fe shares edges with 2 Co. That count leaves out Rb.", "The formation energy is relative to bcc Rb, ferromagnetic fcc Co (lower in r²SCAN+rVV10 than its usual form), ferromagnetic bcc Fe and orthorhombic S₈.", "The magnetic order is undecided, since the lowest states are too close to rank with confidence."], "on_the_method": {"known_error": "On compounds with a large volume per atom in our tests, it missed measured formation enthalpies by 0.06 eV per atom and volumes by 1.7% on average. Its competing phases and elements may have used any of our builds. Put on one zero, their energies agreed within 0.13 meV per atom in nine of ten, but about one magnetic run in fifty ended in another state."}}, "run_times": {"relaxation_and_ground_state": ["The learned potential PET-OMat, first guess at the structure, which DFT may not use (16 atoms): 8 s on 4 vCPUs (AMD EPYC).", "r²SCAN+rVV10 single point, 2 runs (16 atoms): 16 s (80 k-points, light settings) and 21 s (20 k-points, spin-polarised) on 4 vCPUs (Intel Xeon).", "r²SCAN+rVV10 single point, 19 runs (spin-polarised): from 11 s (16 atoms, 80 k-points, light settings) to 99 s (32 atoms, 60 k-points, light settings) on 16 vCPUs, summing to 9.3 min.", "r²SCAN+rVV10 relaxation, 7 runs: from 11 s (16 atoms, 160 k-points, 2 steps) to 60 s (32 atoms, 54 k-points, spin-polarised, 6 steps) on 16 vCPUs, summing to 4.4 min.", "r²SCAN+rVV10 single point with band energies, 2 runs (16 atoms, 240 k-points, spin-polarised): 25 s (bands at 24 k-points) and 46 s (bands at 130 k-points) on 16 vCPUs (AMD EPYC).", "Together these used 4.0 vCPU-hours."]}}